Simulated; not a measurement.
{"formula": "RhAsP", "space_group": "P2_1", "property": "electric field gradients and quadrupole couplings", "method": {"name": "r²SCAN", "program": "dft", "known_error": "In our tests on 74 crystals, 83 quadrupole couplings of various elements lay typically 10% from the measured ones, and within 25% four times in five, though small ones can be far off."}, "notes": ["The gradients are for atoms at rest. Vzz is the tensor's principal value of largest size. A coupling is the size of eQVzz/h, for the isotope's tabulated quadrupole moment Q (Stone, IAEA, INDC(NDS)-0833, 2021). A site's number counts its element's sites in the structure's order."], "caution": "Some of these results are doubtful; see the notes after them.", "values": {"sites": {"Rh1": {"Vzz_1e21_V_per_m2": 7.24, "asymmetry": 0.88}, "Rh2": {"Vzz_1e21_V_per_m2": 6.61, "asymmetry": 0.9}, "As1": {"Vzz_1e21_V_per_m2": -15.8, "asymmetry": 0.87, "Vzz_axis": "at 83° to its shortest bond (to P)", "isotope": "75As", "quadrupole_coupling_size_MHz": 119, "highest_NQR_line_MHz": 66.3}, "As2": {"Vzz_1e21_V_per_m2": -7.82, "asymmetry": 0.83, "Vzz_axis": "at 84° to its shortest bond (to P)", "isotope": "75As", "quadrupole_coupling_size_MHz": 58.8, "highest_NQR_line_MHz": 32.6}, "P1": {"Vzz_1e21_V_per_m2": -6.23, "asymmetry": 0.38}, "P2": {"Vzz_1e21_V_per_m2": 4.26, "asymmetry": 0.84}}}, "structure": {"cell": {"a": 5.934, "b": 5.954, "c": 6.023, "beta": 113.5}, "sites": [["Rh", "2a", 0.22, 0, 0.4701], ["Rh", "2a", 0.2364, 0.5025, 0.9526], ["As", "2a", 0.1641, 0.8805, 0.0642], ["As", "2a", 0.3391, 0.3814, 0.3849], ["P", "2a", 0.1619, 0.6327, 0.5682], ["P", "2a", 0.3443, 0.129, 0.8802]], "relaxed_in": "r²SCAN", "starting_structure": "a calculated one from the Alexandria database"}, "ground_state": {"method": "r²SCAN", "program": "dft", "energy_above_hull_meV_per_atom": 12, "magnetic_order": "none"}, "notes_on_the_results": {"notes": ["By Löwdin's projections, As1's p orbital along the axis of Vzz holds 1.25 electrons, and the two across it 1.03 each on average; As2's p orbital along the axis of Vzz holds 1.22 electrons, and the two across it 1.09 each on average. These counts move charge from anions to cations, so they compare only between sites with like neighbours, and to about 0.03 electron. In our tests such counts followed large changes of a gradient, but not always those of about 10%.", "Where the asymmetry is near 1, Vzz's sign and axis say little.", "The remaining notes are on the crystal's structure and ground state.", "Learned potentials relaxed some other structures of this formula and put them higher, and DFT didn't calculate them, so one may still be lower.", "At its size, the gap in r²SCAN is typically 20 to 40% too narrow, by our tests, and can be under half the real one."]}, "run_times": {"this_property": ["r²SCAN single point with electric field gradients (12 atoms, 192 k-points): 41 s on 4 vCPUs (Intel Xeon).", "r²SCAN single point (12 atoms, 192 k-points): 60 s on 4 vCPUs (Intel Xeon).", "Together these used 6.7 vCPU-minutes."]}}